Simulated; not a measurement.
{"formula": "Na3RhF7", "space_group": "Cm", "property": "magnetic ground state among collinear orders", "method": {"name": "r²SCAN", "program": "dft", "known_error": "On insulators without a U in our tests, it told rightly whether a magnet has a net moment or is an antiferromagnet in 124 of 135, missed measured ordered moments by 0.4 μB on average, and gave an order to 9 of 22 that really have none. Its competing phases and elements may have used any of our builds. Put on one zero, their energies agreed within 0.13 meV per atom in nine of ten, but about one magnetic run in fifty ended in another state."}, "notes": ["The moments are spins alone, and a site's is that within a sphere whose radius is about 0.4 of its atom's shortest bond. That holds only a third to three quarters of a 4d or 5d ion's spin.", "A label such as F3 counts that element's sites, in the structure's order."], "caution": "Some of these results are doubtful; see the notes after them.", "values": {"magnetic_order": "ferromagnetic", "kind_of_order_is_decided_in_this_method": false, "net_moment_μB_per_formula_unit": 1.0, "magnetisation_T": 0.079, "site_moments_μB": {"Rh": 0.56, "F3": 0.03, "F4": 0.07, "F5": 0.06}, "list_of_orders": [{"order": "parallel spins", "energy_meV_per_magnetic_atom": 0}, {"order": "spins opposed in half of the Rh–Rh pairs at 5.38 Å and all at 5.86 Å", "energy_meV_per_magnetic_atom": 0.2}, {"order": "spins opposed in all of the Rh–Rh pairs at 5.38 Å and none at 5.86 Å", "energy_meV_per_magnetic_atom": 0.4}, {"order": "spins opposed in none of the Rh–Rh pairs at 5.38 Å and all at 5.86 Å", "energy_meV_per_magnetic_atom": 0.4}]}, "structure": {"cell": {"a": 7.701, "b": 7.508, "c": 5.856, "beta": 119.06}, "sites": [["Na", "2a", 0, 0, 0], ["Na", "4b", 0.0062, 0.2703, 0.5447], ["Rh", "2a", 0.5017, 0, 0.042], ["F", "2a", 0.3464, 0, 0.2273], ["F", "2a", 0.6624, 0, 0.8647], ["F", "2a", 0.992, 0, 0.6313], ["F", "4b", 0.149, 0.3112, 0.273], ["F", "4b", 0.3524, 0.1838, 0.804]], "relaxed_in": "r²SCAN", "starting_structure": "a calculated one from the Alexandria database"}, "ground_state": {"method": "r²SCAN", "program": "dft", "energy_above_hull_meV_per_atom": 56}, "notes_on_the_results": {"notes": ["By their coarse meshes of k-points, the list's energies can be several meV off.", "The lowest orders that were compared lie within 1 meV per magnetic atom of each other, so in this method the crystal would order only below about 10 K, if at all, unless other pairs of spins couple more strongly.", "The magnetic order is undecided, since the lowest states are too close to rank with confidence. One of them has opposed spins and no net moment, and the values are for another.", "This is the lowest state found from seven collinear starts. The list's distances and energies, per Rh, are from rougher runs with fewer k-points, on the structure relaxed from parallel spins. With the full k-points, and relaxed only where that promised a gain, the best other state lies 0.2 meV per Rh higher. The gap depends on the order: in r²SCAN and on the same k-points, another state, with opposed spins and no net moment, has a gap that is 0.06 eV wider. The list leaves out further states, from +0.4 up.", "Without a U, the gap in r²SCAN of a compound with moments on an open d shell can be several times too narrow.", "The ground state leaves out spin–orbit coupling, which is strong on Rh, and can change or remove the moments, and with them the order and any gap."]}}